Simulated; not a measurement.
{"formula": "Cs2LiF3", "space_group": "C2/m", "property": "refractive index and optical absorption", "method": {"name": "r²SCAN by independent particles, moved to HSE06's gap, without excitons, local fields, phonons or spin–orbit coupling", "program": "dft", "known_error": "In our tests on 54 crystals with direct gaps over 1.2 eV, it missed the refractive index measured below the gap by 3% on average, while Abbe numbers were about a quarter too high, and absorption near the edge was often only half the measured."}, "notes": ["The onsets rest on HSE06's gap, which is too narrow in such halides, and leave out excitons, which lower a real edge and so take back part of that error. In our tests on five, that gap lay from 1.5 eV under the measured edge of absorption to 0.3 above it.", "The remaining notes are on the crystal's structure and ground state.", "The gap of a halide in r²SCAN is typically 25 to 35% too narrow, by our tests."], "structure": {"cell": {"a": 11.923, "b": 6.101, "c": 8.421, "beta": 126.09}, "sites": [["Cs", "4i", 0.0778, 0, 0.345], ["Cs", "4i", 0.3136, 0, 0.189], ["Li", "4i", 0.3884, 0, 0.8288], ["F", "4g", 0, 0.2731, 0], ["F", "4i", 0.2126, 0, 0.7744], ["F", "4i", 0.3851, 0, 0.6033]], "relaxed_in": "r²SCAN", "starting_structure": "a calculated one from the Alexandria database"}, "values": {"refractive_index_at_long_wavelengths": 1.51, "electronic_permittivity": 2.28, "refractive_index_at_589_nm": 1.52, "birefringence_at_long_wavelengths": 0.006, "birefringence_at_589_nm": 0.006, "abbe_number": 80, "onset_of_direct_absorption_at_1_per_μm_eV": 8.2, "onset_above_band_gap_eV": 0.18, "onset_of_direct_absorption_at_10_per_μm_eV": 8.83, "direct_absorption_at_589_nm_per_μm": 0, "efficiency_of_an_ideal_solar_cell_0.5_μm_thick_by_direct_absorption_percent": 0.0}, "ground_state": {"method": "r²SCAN", "program": "dft", "energy_above_hull_meV_per_atom": 10, "magnetic_order": "none"}, "notes_on_the_results": {"notes": ["Every transition is moved up by 1.16 eV, which makes the least direct gap 8.09 eV, as in HSE06. The band gap in HSE06 is 8.02 eV, and without phonons nothing is absorbed between the two.", "The transition across r²SCAN's least direct gap, at Γ, is weak: its Kane energy 2|p|²/m is 0.85 eV, as a mean over polarisations. The first transition at that point whose mean Kane energy is 1 eV or more lies 0.08 eV higher.", "Some polarisation reaches 1 per μm at 8.14 eV, and at 8.36 eV all of them do, a spread of 0.23 eV. The first polarisation lies along b and the last at 5° from a, 90° apart.", "Up to 15 eV, the mean ε₂, smoothed by 0.1 eV, has peaks of 1.9 at 10.6 eV and 4.0 at 14.3 eV."]}, "run_times": {"this_property": ["HSE06 single point with band energies (12 atoms, 3×3×3 k-mesh, bands at 8 k-points): 19 s on 16 vCPUs (Intel Xeon).", "r²SCAN single point with independent-particle optics (12 atoms, 72 k-points, 36-point k-mesh for the optics, 97 bands, k·p interpolation between the k-points): 31 s on 4 vCPUs (Intel Xeon).", "r²SCAN single point with independent-particle optics (12 atoms, 72 k-points, 1 k-point for the optics, 35 empty bands): 32 s on 4 vCPUs (Intel Xeon).", "Together these used 9.3 vCPU-minutes."]}}